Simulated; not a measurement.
{"formula": "Fe2Ga2S5", "space_group": "P-3m1", "property": "lattice thermal conductivity", "of": {"temperature_K": 600}, "method": {"name": "the phonons' Boltzmann equation with three-phonon, four-phonon and isotope scattering but none by spins, and wave-like tunnelling between branches, on forces from r²SCAN+rVV10", "program": "The DFT code, phono3py 4.13 and FourPhonon 1.3, with our own scripts for the force constants", "known_error": "Our test against measurement left out runs that failed such a check."}, "notes": ["The crystal is taken as perfectly ordered, and any mixing of its elements on one kind of site, as in a solid solution, would usually lower the conductivity, and greatly if their masses differ widely.", "An element's sites are numbered in the order in which the structure lists them.", "Wavevectors q are in the reciprocal axes of the conventional cell.", "The remaining notes are on the crystal's structure and ground state.", "r²SCAN's large moments can open a gap in a chalcogenide or pnictide of Fe, Co or Ni that is really a metal, as FeSe is, though a real gap may also be over twice as wide.", "r²SCAN+rVV10 can choose the wrong magnetic order, or give one to a crystal that really has none."], "caution": "Some of these results are doubtful; see the notes after them.", "values": {"conductivity_W_per_m_K": null}, "structure": {"cell": {"a": 3.625, "c": 14.944}, "sites": [["Fe", "2d", "1/3", "2/3", 0.0948], ["Ga", "2d", "1/3", "2/3", 0.6747], ["S", "1a", 0, 0, 0], ["S", "2d", "1/3", "2/3", 0.3935], ["S", "2d", "1/3", "2/3", 0.822]], "relaxed_in": "r²SCAN+rVV10", "starting_structure": "a calculated one from the Materials Project"}, "ground_state": {"method": "r²SCAN+rVV10", "program": "dft", "energy_above_hull_meV_per_atom": 51, "magnetic_order": "antiferromagnetic", "kind_of_order_is_decided_in_this_method": false}, "notes_on_the_results": {"notes": ["The conductivity isn't settled, since the fitted force constants miss the harmonic forces by 52.2%, where the limit is 15%. That is a failure of the fit, which in a magnet or a metal can come of the electrons changing their state as the atoms move.", "The fitted force constants miss the cubic forces by 27.9%, where the limit is 25%. That is a failure of the fit, which in a magnet or a metal can come of the electrons changing their state as the atoms move. Its phonons' widths are on average 12.6% of their frequencies, where we trust this perturbation theory only up to 8%. The solution itself came to 1.29 W/(m K), as a mean over directions. That and the figures below may be far off, and count as no values. In our tests, crystals that were too anharmonic mostly came out at 0.4 to 0.9 times their measured conductivities, but CuI at 4 times. The force constants were fitted to the forces in 52 randomly displaced supercells, with Born charges found by perturbation theory with PBEsol+U, on the crystal as relaxed in that, with a U of 3.5 eV on Fe.", "By direction, the solution came to 1.61 W/(m K) in the plane of a and b, and 0.65 along c. The lowest isn't settled, since much of it is tunnelling between modes, which this method overestimates across weakly bound layers or chains.", "The forces are those of the antiferromagnetic state that was calculated, at 0 K. Its spins then have less symmetry than the crystal, so the fit averages the force constants over their domains, and misses the harmonic forces by 52.2%. Heat that the spins carry is left out, and so is their scattering of phonons. That scattering would lower the lattice's part, above all where the spins are disordered. In our test at 300 K, MnF₂, MnO and MnTe, and NiO and Fe₂O₃ with a U, came out at 0.7 to 1.4 times their measured conductivities, but Cr₂O₃ at 3.4 times.", "The heat capacity is 2.14 MJ/(m³ K). In displacements as large as classical thermal motion's, the cubic forces are 30% of the harmonic ones. The strongest bonds set that figure, which says little of a loosely held atom. Over all the modes, most of which carry little heat, the phonons' widths are on average 12.6% of their frequencies. Four-phonon collisions make 1% of the scattering of those that carry the heat.", "Half of the heat is carried by phonons below 64 cm⁻¹, and nine tenths below 155, in a spectrum that reaches 422 and whose widest gap runs from 348 to 399. Half is carried by free paths of over 7.7 nm, in modes that hold 1.1% of the heat capacity. Half is carried by phonons that are faster than 2.4 km/s, and half by those that live longer than 2.5 ps. These medians follow whichever modes still carry the heat, so more scattering can raise them.", "By frequency, in steps of 50 cm⁻¹ from zero, the shares of the heat are 42, 29, 19, 1, 2 and 2%, with 5% above 300. By branch, counted from the lowest at each wavevector, the first 6 carry 9, 15, 22, 4, 6 and 7%, and the other 21 together 37%.", "These are the 8 modes with the largest shares of the heat on this mesh of 867 wavevectors, each with its number of equivalent wavevectors, its frequency, speed and lifetime, and their joint share: branch 3 at q = (1/17, 0, 0), ×6, 34 cm⁻¹, 5.2 km/s, 12 ps, 8.1%; branch 3 at q = (0, 0, 1/3), ×2, 27 cm⁻¹, 2.6 km/s, 53 ps, 4.4%; branch 3 at q = (1/17, 0, 1/3), ×6, 37 cm⁻¹, 4.0 km/s, 9.1 ps, 3.9%; branch 2 at q = (0, 1/17, 1/3), ×6, 26 cm⁻¹, 2.3 km/s, 25 ps, 3.5%; branch 3 at q = (0, 1/17, 1/3), ×6, 36 cm⁻¹, 4.0 km/s, 6.1 ps, 2.6%; branch 1 at q = (1/17, 0, 0), ×6, 12 cm⁻¹, 2.4 km/s, 14 ps, 2.1%; branch 2 at q = (1/17, 0, 1/3), ×6, 26 cm⁻¹, 2.3 km/s, 13 ps, 1.9%; branch 2 at q = (0, 0, 1/3), ×2, 14 cm⁻¹, 1.5 km/s, 61 ps, 1.6%. The modes nearest Γ also stand for the longer waves that the mesh misses, so their shares, and those of the lowest frequencies, depend on the mesh.", "It would be 1% higher without four-phonon scattering, 1% higher with one isotope of each element, and 1% lower by relaxation times, which treat every collision as resisting the flow. Tunnelling between modes gives 18% of it, or 0.23 W/(m K), which is left out of the shares of the heat above. Our own correction for the longest sound waves, which phono3py's mesh samples poorly, gives 11% of the conductivity. In grains of 100 nm, whose walls scatter every phonon, it is 1.11 W/(m K), or 86% as much. That includes 0.23 W/(m K) of tunnelling, which was calculated again with the walls' scattering added to the modes' widths. Of the heat in those grains, tunnelling aside, half is carried below 73 cm⁻¹ and nine tenths below 218, and the lowest three branches carry 37%. Tunnelling isn't calculated again for the mean values without four-phonon scattering and with one isotope of each element, but is held at 0.23 W/(m K).", "By the fitted force constants, the lowest optical mode at Γ is 38 cm⁻¹, moving the atoms mostly perpendicular to c, with 66% of its kinetic energy on Ga and 30% on S (27% on S2); and the lowest mode of the waves that double the cell, at A, is 17 cm⁻¹, moving the atoms mostly perpendicular to c, with 40% of its kinetic energy on S (19% on S3 and 12% on S2), 32% on Fe and 27% on Ga. Under 40 cm⁻¹ the fit can be off by tens of cm⁻¹, and can hide a weak instability. A mode can be low because its atoms are heavy, so these shares needn't show which atom is held most loosely.", "At 600 K its phonons are strongly damped. Heat then also shifts their frequencies, which is left out, and can change the value by a third or more.", "Its harmonic spectrum, by frozen waves, isn't settled, since shifts of the atoms by about 0.003 Å changed the energy or the moments by more than harmonic forces allow. So its stability isn't known, and the same may have spoilt the numbers here.", "The remaining notes are on the crystal's structure and ground state.", "Another structure of this formula, one from the Materials Project in space group P6_3/mmc, lies 10 meV per atom below the crystal.", "The magnetic order is in doubt, since the runs that ranked the orders may have filled the orbitals differently.", "In its magnetic order, a distortion strains the crystal by up to 0.7% and shifts atoms by up to 0.04 Å, which is averaged out in the structure that is given."]}, "run_times": {"this_property": ["Drawing of randomly displaced supercells: 1 s on 4 vCPUs (AMD EPYC).", "r²SCAN+rVV10 single point, 56 runs (spin-polarised): from 2.4 min (54 atoms, 28 k-points) to 26 min (90 atoms, 36 k-points) on 16 vCPUs (AMD EPYC), summing to 6.0 h.", "PBEsol+U single point, 6 runs (18 atoms, spin-polarised): from 8 s (15 k-points, light settings) to 40 s (40 k-points) on 4 vCPUs (AMD EPYC), summing to 2.6 min.", "PBEsol+U single point (18 atoms, 120 k-points, spin-polarised): 24 s on 16 vCPUs (AMD EPYC).", "PBEsol+U search for the lowest filling of the orbitals, 3 runs (18 atoms, 15 k-points, spin-polarised, light settings): 25 s to 3.2 min each on 4 vCPUs (AMD EPYC), summing to 5.0 min.", "PBEsol+U relaxation, 4 runs (18 atoms, spin-polarised): from 16 s (64 k-points, 2 steps) to 38 s (64 k-points, 7 steps) on 16 vCPUs (AMD EPYC), summing to 99 s.", "PBEsol+U single point with band energies, 2 runs (18 atoms, 120 k-points, spin-polarised): 23 s (bands at 21 k-points) and 54 s (bands at 147 k-points) on 16 vCPUs (AMD EPYC).", "PBEsol+U DFPT permittivity and Born charges with their ground state (18 atoms, 75 k-points, 384-point k-mesh for the field's response in a reduced basis, spin-polarised): 9.2 min on 32 vCPUs (Intel Xeon).", "phono3py and FourPhonon, phonon Boltzmann transport with three-phonon scattering and randomly sampled four-phonon processes, after a fit of force constants to given forces (9 atoms, 867 three-phonon q-points): 3.5 min on 16 vCPUs (AMD EPYC).", "Together these used 103 vCPU-hours."]}}